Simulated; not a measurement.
{"title": "SiH₃* → SiH₃(g), at a surface C atom on otherwise H-covered diamond(110)", "sort": "desorption of a radical", "process": "epitaxy on diamond from the vapour, or its doping, pretreatment or contamination", "equation": "SiH₃* → SiH₃(g)", "surface": "H-covered diamond(110): unreconstructed. Each dangling bond bears H, except at the reacting site. The site is two bonded surface atoms (C and C), of which the first bears SiH₃ and the second H. The step takes place at the first of those two atoms. In the equation, * marks a group on the surface.", "series": [{"series": "desorption of a radical, as the reaction changes (crystal: diamond; face: (110); cover of the other sites: H; other atom's group: H; at a surface C atom)", "what_changes": "the reaction", "here": "SiH₃* → SiH₃(g)"}, {"series": "desorption of a radical, as the face changes (reaction: SiH₃* → SiH₃(g); crystal: diamond; cover of the other sites: H; other atom's group: H; at a surface C atom)", "what_changes": "the face", "here": "(110)"}], "method": {"slab": "The slab has 4 atomic layers, and was built at the bulk's r²SCAN+rVV10 lattice constants. Its lowest layer is held, as is the underside's ending of H. The top's reconstruction and cover were chosen, and weren't tested against others. For this record DFT relaxed all but the 48 held atoms of the slab's 147 (SiC₉₆H₅₀), in a periodic cell of 10.06 by 10.67 Å at 90° (1.07 nm²) that is 20 Å high.", "dft": "Plane-wave PAW DFT in our DFT code, with a cutoff of 510 eV (around which the plane waves fade out), a 2×2 mesh of k-points shifted from Γ by 0.5 and 0.5 of a step, Gaussian smearing of 0.02 eV and a dipole correction. Each gas is one molecule in a box, at the same cutoff. Structures were converged on r²SCAN+rVV10's own forces, to 0.03 eV/Å unless a doubt says otherwise, by our optimiser, in which a learned potential only chooses the next point. Each energy is then a single point with a search for lower electronic states, magnetic ones included. The values in HSE06-D3(BJ), rev-vdW-DF2, RPBE and ωB97M-V are such single points on r²SCAN+rVV10's structures, and not those methods' own minima or saddles. RPBE has no dispersion term, so can put a state that dispersion binds, as it does a large adsorbed molecule, far too high.", "search": "Where a state's sites or forms were searched, that was done with the potential PET-MAD (PET-MAD-S 1.6, learned from r²SCAN without spin), with D3(BJ) added. DFT relaxed the lowest few, and its lowest is given, passing over any that were seen to have split or swapped atoms. A lower form may exist."}, "known_errors": ["Too few measurements were found to check this sort of step. Against the measured barrier to methyl's desorption from GaAs(001), whose face and coverage needn't be ours, r²SCAN+rVV10 was 0.37 eV too low (19% of its size). On the same structures the error was 0.26 eV (13%) in HSE06-D3(BJ), 0.36 eV (18%) in rev-vdW-DF2, 0.74 eV (38%) in RPBE.", "On our structures, mostly of non-metals, VASP's single points repeated 133 of r²SCAN+rVV10's barriers to 0.008 eV on average (1% of their mean size), and 159 reaction energies to 0.012 eV (1%). A finer k-mesh moved such values by under 0.01 eV on average (under 1%), and by 0.17 eV at most.", "Energies are electronic ones, extrapolated to no smearing, with no zero-point, thermal or entropy terms and no spin–orbit coupling. They hold for this slab and coverage, and the slab's size wasn't varied for this case."], "values": [{"quantity": "desorption energy", "definition": "The energy that it takes to break the C–Si bond and carry the radical to the gas, with the surface relaxed before and after. No path between the two was calculated.", "eV": {"r²SCAN+rVV10": 2.64, "HSE06-D3(BJ)": 2.92, "rev-vdW-DF2": 2.78, "RPBE": 1.96, "ωB97M-V": 3.14}, "agreement": "The slab's 4 methods with dispersion agree on the sign, and span 0.50 eV, or 19% of r²SCAN+rVV10's value. RPBE, without dispersion, has the same sign as r²SCAN+rVV10."}], "states": {"about": "All of these are r²SCAN+rVV10's, unless a key names another method. An atom's number is its place in the cell, and a bonded neighbour is any atom within about 1.3 times the sum of the covalent radii, which at a saddle can be a mere contact. Atoms' moments are Hirshfeld's. A slab's gap and edges are those of the whole thin slab at its k-points, surface states and underside included, so they aren't the material's own. Those points omit Γ, so they can overstate even the slab's gap, and serve only to compare states. Where a molecule has no bound empty level, its LUMO is a state of its box. The dipole is the whole cell's, and is positive where its positive end is on top.", "each": [{"state": "the surface before", "formula": "SiC₉₆H₅₀", "forms_relaxed_by_dft": 2, "bonded_neighbours_Å": {"C11": "C6 1.54, C7 1.54, C35 1.57, Si144 1.96", "Si144": "H145 1.49, H146 1.49, H147 1.49, C11 1.96"}, "bader_charges_e": {"C11": -0.68, "Si144": 2.73}, "gap_eV": {"r²SCAN+rVV10": 3.45, "HSE06-D3(BJ)": 3.92}, "band_edges_from_the_vacuum_eV": {"r²SCAN+rVV10": {"highest_filled": -4.38, "lowest_empty": -0.93}, "HSE06-D3(BJ)": {"highest_filled": -4.87, "lowest_empty": -0.94}}, "dipole_e_Å": -0.24, "positions_Å": "C6 3.76 2.67 10.62; C7 6.30 2.67 10.62; C11 5.03 3.54 10.70; C35 5.03 4.45 9.43; Si144 5.03 4.06 12.58; H145 5.03 5.46 13.10; H146 3.84 3.42 13.22; H147 6.22 3.43 13.22"}, {"state": "the surface after", "formula": "C₉₆H₄₇", "forms_relaxed_by_dft": 2, "bonded_neighbours_Å": {"C11": "C6 1.49, C7 1.49, C35 1.49"}, "bader_charges_e": {"C11": -0.08}, "moments_muB": {"cell": 1.0, "C11": 0.58}, "gap_eV": {"r²SCAN+rVV10": 2.33, "HSE06-D3(BJ)": 3.05}, "band_edges_from_the_vacuum_eV": {"r²SCAN+rVV10": {"highest_filled": -3.56, "lowest_empty": -1.23}, "HSE06-D3(BJ)": {"highest_filled": -4.0, "lowest_empty": -0.95}}, "dipole_e_Å": -0.08, "positions_Å": "C6 3.78 2.71 10.63; C7 6.28 2.71 10.63; C11 5.03 3.51 10.53; C35 5.03 4.46 9.38"}, {"state": "SiH₃ in the gas", "formula": "SiH₃", "bonded_neighbours_Å": {"Si1": "H4 1.48, H2 1.48, H3 1.48"}, "bader_charges_e": {"Si1": 2.07}, "moments_muB": {"molecule": 1.0, "Si1": 0.86}, "homo_lumo_gap_eV": {"r²SCAN+rVV10": 2.72, "HSE06-D3(BJ)": 3.07}}]}, "run_times": ["relaxations with the learned potential PET-MAD and D3(BJ), 2 runs (143 to 147 atoms): 35 to 50 s each on 8 vCPUs (Intel Xeon).", "r²SCAN+rVV10 relaxation in our DFT code, with the learned potential PET-MAD choosing the steps, 4 runs (143 to 147 atoms): 33 to 287 s each on 16 vCPUs (AMD EPYC, Intel Xeon).", "r²SCAN+rVV10 single point in our DFT code, with a search for lower electronic states, 4 runs (143 to 147 atoms): 53 to 185 s each on 16 vCPUs (AMD EPYC, AMD EPYC 9755, Intel Xeon).", "rev-vdW-DF2 single point in our DFT code, with a search for lower electronic states, 2 runs (143 to 147 atoms): 38 to 109 s each on 16 vCPUs (AMD EPYC, AMD EPYC 9755).", "RPBE single point in our DFT code, with a search for lower electronic states, 2 runs (143 to 147 atoms): 77 to 103 s each on 16 vCPUs (AMD EPYC 9755, Intel Xeon).", "HSE06-D3(BJ) single point in our DFT code, with a search for lower electronic states (147 atoms): 400 s on 16 vCPUs (Intel Xeon 6975P-C).", "ωB97M-V single point in our DFT code, with a search for lower electronic states (147 atoms): 1,358 s on 16 vCPUs (AMD EPYC 9755).", "HSE06-D3(BJ) single point in our DFT code, with a search for lower electronic states (143 atoms): 19 s on one H100.", "ωB97M-V single point in our DFT code, with a search for lower electronic states (143 atoms): 32 s on one H100.", "r²SCAN+rVV10 relaxation of a molecule in our DFT code, with the learned potential PET-MAD choosing the steps (4 atoms): 36 s on 8 vCPUs (AMD EPYC).", "r²SCAN+rVV10 single point of a molecule in our DFT code, with a search for lower electronic states (4 atoms): 18 s on 8 vCPUs (AMD EPYC).", "rev-vdW-DF2 single point of a molecule in our DFT code, with a search for lower electronic states (4 atoms): 13 s on 8 vCPUs (AMD EPYC).", "RPBE single point of a molecule in our DFT code, with a search for lower electronic states (4 atoms): 8 s on 8 vCPUs (AMD EPYC).", "HSE06-D3(BJ) single point of a molecule in our DFT code, with a search for lower electronic states (4 atoms): 10 s on 8 vCPUs (AMD EPYC).", "ωB97M-V single point of a molecule in our DFT code, with a search for lower electronic states (4 atoms): 64 s on 8 vCPUs (AMD EPYC)."]}